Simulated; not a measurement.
{"formula": "TlAgTe2", "space_group": "I-4m2", "property": "relaxed structure and ground state", "method": {"name": "r²SCAN+D3", "program": "dft", "in_general": "The crystal is relaxed with density functional theory in a plane-wave PAW code, using r²SCAN+D3, with spin. That is r²SCAN, a meta-GGA functional, with the D3(BJ) correction for dispersion forces. DFT starts from a learned potential's guess (PET-MAD or PET-OMat) where that lies near the starting structure, and from the starting structure too where the guess goes far. A few collinear magnetic orders are tried wherever a moment survives, and the relaxation keeps the starting symmetry unless such an order lowers it. All this is at 0 K, for perfectly ordered crystals, without zero-point energy, spin–orbit coupling or a Hubbard U. D3 adds an attraction between pairs of atoms, whose strength goes by their elements and their numbers of neighbours. It is used with Becke–Johnson damping and without its three-body term. D4 has one, but its pair terms differ too, since they depend on charges and have other fitted numbers. In the binding between layers, chains or molecules, that difference outweighed the triples in about half of 38 crystals that we compared. For some elements the pairs' strength can change abruptly with the number of neighbours, which put steps of up to 75 meV per atom in the energies of their measured crystals as we scaled the cells. Such steps turned up with Cr, Mn, Fe, Co, Ni, Ge, Mo, Tc, Ru, Pd, In, Sn, W, Re, Tl and Pb, though seldom with some of them."}, "notes": ["The dispersion term of r²SCAN+D3 can change abruptly with an atom's number of neighbours. As we scaled measured crystals' cells, this put steps of up to 6 meV per atom in the energies of some with Tl. We didn't check this crystal or its elements' references for such a step. One could make its cell and energy wrong."], "caution": "Some of these results are doubtful; see the notes after them.", "values": {"volume_Å3_per_atom": 29.07, "density_g_per_cm3": 8.1, "formation_energy_eV_per_atom": -0.034, "band_gap_eV": 0.0, "magnetic_order": "none"}, "structure": {"cell": {"a": 3.517, "c": 18.796}, "sites": [["Tl", "2a", 0, 0, 0], ["Ag", "2c", 0, 0.5, 0.25], ["Te", "4e", 0, 0, 0.3653]], "relaxed_in": "r²SCAN+D3", "starting_structure": "a calculated one from the Materials Project", "before_relaxation": {"space_group": "I-4m2", "cell": {"a": 3.569, "c": 19.01}, "sites": [["Tl", "2a", 0, 0, 0], ["Ag", "2c", 0, 0.5, 0.25], ["Te", "4e", 0, 0, 0.3653]]}}, "notes_on_the_results": {"notes": ["Relaxed TlAgTe₂: space group I-4m2, 4 atoms in the primitive cell, 29.07 Å³ per atom, 8.10 g/cm³", "Neighbours: Tl has 4 Tl at 3.52 Å and 8 Te at 3.55 Å. Ag has 4 Te at 2.79 Å and 4 Ag at 3.52 Å. Te has 2 Ag at 2.79 Å (78° apart) and 4 Tl at 3.55 Å.", "Formation energy: −0.034 eV per atom, from hcp Tl (space group P6_3/mmc), fcc Ag (space group Fm-3m) and trigonal Te (space group P3_121).", "Magnetism: no moments. No lower state came from starting with parallel spins.", "Band gap (r²SCAN+D3): none, so it is a metal. The density of states at the Fermi level, averaged over about 0.1 eV, is 0.34 per eV per atom."], "on_the_method": {"caveats": ["This structure dates from 1964 and is doubtful: its published cell changes greatly when it is relaxed."]}}, "run_times": {"this_calculation": ["The learned potential PET-MAD, first guess at the structure, which DFT may not use (4 atoms): 10 s on 4 vCPUs (AMD EPYC).", "r²SCAN+D3 single point, 4 runs (4 atoms): from 7 s (288 k-points, light settings) to 21 s (100 k-points, spin-polarised) on 4 vCPUs, summing to 56 s.", "r²SCAN+D3 relaxation (4 atoms, 324 k-points, 9 steps): 47 s on 4 vCPUs (AMD EPYC).", "r²SCAN+D3 relaxation (4 atoms, 2,048 k-points, 5 steps): 33 s on 16 vCPUs (AMD EPYC).", "r²SCAN+D3 single point with band energies (4 atoms, 512 k-points, bands at 198 k-points): 40 s on 4 vCPUs (Intel Xeon).", "s-dftd3, D3 dispersion energies at several volumes (4 atoms): 1 s on 4 vCPUs (AMD EPYC).", "Together these used 19 vCPU-minutes."]}}